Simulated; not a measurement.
{"formula": "CaCuSb", "space_group": "P6_3/mmc", "property": "point defect", "of": {"defect": "interstitial H"}, "method": {"name": "r²SCAN supercell at one k-point, searched from several starting structures in PBEsol, corrected for its size, and set against HSE06's band edges", "program": "VASP 6.6.1, with our DFT code for the band edges and the permittivity, and pydefect 0.10.1 for the correction", "known_error": "Hydrogen's levels were 0.07 eV from measured ones on average in eight semiconductors; formation energies were 0.5 eV off for Schottky and Frenkel pairs, nearly all in halides, and a like calculation of neutral oxygen vacancies was 0.8 eV off; those tests had no host whose gap r²SCAN closes."}, "notes": ["Charges from +1 to −1 were calculated, in a supercell of 48 atoms whose images lie 11.3 Å apart. There, at one mean-value k-point, away from Γ, VASP relaxed eleven defect structures with PBEsol, and then, with r²SCAN, the best at each charge that the defect held. A relaxation stops, often at its first step in the second functional, once it is predicted to gain under 4 meV more in the first or 8 meV in the second, and that gain is counted. One that runs out of steps may have up to 50 meV left. The size correction (after Kumagai and Oba) uses a static permittivity of 18 to 24 by axis, from our DFT code's perturbation theory with r²SCAN. That functional gives this crystal next to no gap, so the permittivity is a rough one, from a coarse k-mesh that avoids the points of high symmetry, and with the response to a field in HSE06.", "H₂ is taken as no richer than at 1000 K and 1 bar, and all else is at 0 K."], "caution": "Some of these results are doubtful; see the notes after them.", "values": {"host_band_gap_eV": 0.29, "stable_charges": [0, -1], "transition_levels": [{"charges": "0/-1", "above_valence_band_eV": 0.01, "below_conduction_band_eV": 0.29, "kind": "shallow acceptor"}], "formation_energy_with_fermi_level_at_valence_band_top_eV": {"0": 0.7, "-1": 0.71}, "formation_energy_with_fermi_level_in_mid_gap_eV": 0.56, "growth_for_these_energies": {"favours_the_defect": "most", "chemical_potentials_from_elements_at_0_K_eV": {"H": -0.71}, "in_equilibrium_with": ["H₂ gas at 1000 K and 1 bar"]}}, "structure": {"cell": {"a": 4.432, "c": 8.241}, "sites": [["Ca", "2a", 0, 0, 0], ["Cu", "2c", "1/3", "2/3", 0.25], ["Sb", "2d", "1/3", "2/3", 0.75]], "relaxed_in": "r²SCAN", "starting_structure": "a measured one from the Crystallography Open Database"}, "ground_state": {"method": "r²SCAN", "program": "our DFT code", "energy_above_hull_meV_per_atom": 0, "magnetic_order": "none"}, "notes_on_the_results": {"notes": ["Aligned by the mean electrostatic potential, HSE06's valence-band top lies 0.22 eV below r²SCAN's, and its conduction-band bottom 0.09 eV above r²SCAN's, whose bands overlap by 0.01 eV with the supercell's settings. Since its bands meet or nearly do, r²SCAN's edges needn't be the same states as HSE06's, so whatever rests on them is rough. Spin–orbit coupling is left out, and may narrow that gap by up to a few tenths of an eV. Unless it is said below, a deep level stays put while those edges move, so its depth changes by that edge's shift.", "The level (0/−1) is shallow: no deeper state of its hole was found by a search that began in PBEsol, and a hydrogen-like model with a calculated band mass of 0.17 free-electron masses binds it by under 0.01 eV.", "At a charge of −1, it has 1 Cu at 1.57 Å.", "With the Fermi level at the valence-band top, the formation energy is 2.26 eV at a charge of +1. By these runs that charge is never stable, and in a larger cell the defect may not keep it.", "Only its likeliest places were calculated, so a lower one may have been missed. With so narrow a gap in r²SCAN the bands are far from parabolic, so the band mass is rough, and so is a shallow level's depth. Only the nearest neighbours are listed, so longer bonds may be left out.", "The remaining notes are on the crystal's structure and ground state.", "The ground state's bands, in r²SCAN, touch or overlap only slightly, and that functional can close a real gap.", "Spin–orbit coupling takes the ground state's density of states at the Fermi level from 0.02 to 0.06 per eV per atom."]}, "run_times": {"this_property": ["Our DFT code, r²SCAN single point (6 atoms, 75 k-points): 5 s on 4 vCPUs (AMD EPYC).", "Our DFT code, HSE06 single point with band energies (6 atoms, 144 k-points, bands at 1 k-point): 30 s on 16 vCPUs (AMD EPYC).", "Our DFT code, r²SCAN single point with band energies (6 atoms, 196 k-points, bands at 4 k-points): 7 s on 4 vCPUs (AMD EPYC).", "Our DFT code, r²SCAN DFPT permittivity and Born charges with their ground state, stopped by an error (6 atoms, 75 k-points): 73 s on 16 vCPUs (AMD EPYC).", "Our DFT code, HSE06 DFPT permittivity and Born charges with their ground state (6 atoms, 75 k-points): 12 min on 16 vCPUs (AMD EPYC).", "Our DFT code, r²SCAN DFPT Γ-point phonons with their ground state (6 atoms, 75 k-points): 8.6 min on 4 vCPUs (AMD EPYC).", "pydefect, finite-size charge corrections, 11 runs: 2 s each on 4 vCPUs (AMD EPYC), summing to 22 s.", "Its runs, timed or not, include those on the perfect crystal, and any on an element, but not those behind its hull of competing phases."]}}